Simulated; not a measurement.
{"formula": "Ca2(SO4)(OH)2", "space_group": "C2/c", "property": "relaxed structure and formation energy", "method": {"name": "r²SCAN", "program": "dft", "known_error": "On oxides and halides in our tests, it missed measured formation enthalpies by 0.07 eV per atom and volumes by 1% on average. Its competing phases and elements may have used any of our builds. Put on one zero, their energies agreed within 0.13 meV per atom in nine of ten, but about one magnetic run in fifty ended in another state."}, "notes": ["A learned potential took the relaxation's first steps, and DFT finished it. No distortion of lower symmetry was looked for, except any that an order of spins or orbitals brings, so the crystal may be unstable against one.", "The hull is built from a list of measured and predicted phases of these elements, in the same method. Most of those were relaxed by a learned potential and then loosely by DFT, which in a few left the potential's cell as it was.", "A label such as O1 counts that element's sites, in the structure's order.", "The formation energy is relative to fcc Ca, H₂ molecules, orthorhombic S₈ and O₂ molecules.", "Our list of phases has no other structure of this formula, so none was compared.", "The gap in r²SCAN is typically 20 to 30% too narrow, by our tests."], "structure": {"cell": {"a": 11.504, "b": 8.101, "c": 6.676, "beta": 117.57}, "sites": [["Ca", "8f", 0.2482, 0.0959, 0.3168], ["H", "8f", 0.086, 0.3621, 0.1895], ["S", "4e", 0, 0.813, 0.25], ["O", "8f", 0.0495, 0.2894, 0.6239], ["O", "8f", 0.1084, 0.0795, 0.9109], ["O", "8f", 0.1773, 0.3671, 0.3005]], "relaxed_in": "r²SCAN", "before_relaxation": {"source": "a calculated one from the Open Quantum Materials Database", "space_group": "C2/c", "cell": {"a": 11.422, "b": 7.883, "c": 6.458, "beta": 116.39}, "sites": [["Ca", "8f", 0.249, 0.0975, 0.3156], ["H", "8f", 0.0807, 0.3622, 0.1807], ["S", "4e", 0, 0.8138, 0.25], ["O", "8f", 0.0475, 0.2916, 0.6141], ["O", "8f", 0.1092, 0.076, 0.9103], ["O", "8f", 0.1721, 0.3681, 0.2966]]}}, "values": {"formation_energy_eV_per_atom": -2.212, "energy_above_hull_meV_per_atom": 10, "cohesive_energy_eV_per_atom": 4.83, "band_gap_eV": 5.88, "gap_is_direct": false, "least_direct_gap_eV": 6.04, "density_g_per_cm3": 2.53, "volume_Å3_per_atom": 12.53, "magnetic_order": "none", "dimensions_of_bonding": 3, "is_polar": false, "nearest_neighbours_Å": {"H–O": 0.97, "S–O": 1.47, "Ca–O": 2.31}, "neighbours": {"Ca": "6 O at 2.31 to 2.44 Å", "H": "1 O at 0.97 Å, facing 1 O at 2.03 Å (O–H···O 148°)", "S": "4 O (2 at 1.47 and 2 at 1.49 Å)", "O1": "1 S at 1.47 Å and 1 Ca at 2.36 Å", "O2": "1 S at 1.49 Å and 2 Ca at 2.43 and 2.44 Å", "O3": "1 H at 0.97 Å and 3 Ca (1 at 2.31 and 2 at 2.33 Å)"}, "shortest_distances_of_other_pairs_Å": {"Ca–Ca": 3.48}, "lowest_mixture_of_other_formulas": [{"formula": "CaSO4", "space_group": "Cmcm", "share_of_atoms": 0.545, "formation_energy_eV_per_atom": -2.392, "structure_is_from": "the Materials Project"}, {"formula": "Ca(OH)2", "space_group": "P-3m1", "share_of_atoms": 0.455, "formation_energy_eV_per_atom": -2.018, "structure_is_from": "the Materials Project"}], "energy_above_that_mixture_meV_per_atom": 10}, "notes_on_the_results": {"notes": ["Through its 6 O, Ca shares edges with 3 Ca, and corners with 2 Ca (Ca–O–Ca 126°) and 3 S. Through its 4 O, S shares corners with 6 Ca.", "No moments survive from a start with parallel spins.", "The band gap is indirect, from the zone-boundary point k = (0.5, 0.5, −0.5) to Γ. The least direct gap lies at Γ. Here k is in the reciprocal axes of the conventional cell."]}, "run_times": {"relaxation_and_ground_state": ["The learned potential PET-MAD, first guess at the structure, which DFT may not use (22 atoms): 13 s on 4 vCPUs (Intel Xeon).", "r²SCAN single point (22 atoms, 36 k-points, spin-polarised): 21 s on 4 vCPUs (Intel Xeon).", "r²SCAN single point (22 atoms, 144 k-points): 13 s on 16 vCPUs (Intel Xeon).", "r²SCAN relaxation (22 atoms, 36 k-points, 6 steps): 5 s on 16 vCPUs (AMD EPYC).", "r²SCAN single point with band energies, 2 runs (22 atoms, 36 k-points): 5 s (bands at 27 k-points) and 14 s (bands at 80 k-points) on 16 vCPUs (Intel Xeon).", "Together these used 12 vCPU-minutes."]}}